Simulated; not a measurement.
{"formula": "CaBiBS4", "space_group": "C2/m", "property": "dielectric response", "method": {"name": "r²SCAN perturbation theory for the field, and r²SCAN+rVV10 finite displacements for the vibrations, at 0 K", "program": "dft", "known_error": "In our tests of r²SCAN on salts of Pb or Bi, without spin–orbit coupling, the static permittivity was typically 17% from the measured one and up to 68% (12 crystals), and no electronic permittivity under 10 was compared with a measurement."}, "notes": ["The indices and the reflectance, at normal incidence, hold well below the gap and above the vibrations, and the polarisability is by Clausius and Mossotti's relation. A single permittivity is a mean over directions, and the single index and the reflectance follow from the mean electronic permittivity. The principal indices are listed lowest first, and the birefringence is their spread.", "Tensors have x along a and y in the plane of a and b, and a Born tensor is that of the atom at its site's listed position, with a row for each direction of the field. An element's sites are numbered in the structure's order.", "The listed frequencies are harmonic, at Γ and transverse, with each degenerate set given once. Stability away from Γ wasn't calculated.", "The remaining notes are on the crystal's structure and ground state.", "With spin–orbit coupling a gap in r²SCAN+rVV10 is usually too narrow, so it needn't be nearer the real one than the gap without."], "caution": "The crystal's structure or ground state is in some doubt; see the notes after the results.", "structure": {"cell": {"a": 12.915, "b": 6.147, "c": 8.519, "beta": 107.36}, "sites": [["Ca", "4i", 0.186, 0, 0.1175], ["Bi", "4i", 0.4789, 0, 0.2543], ["B", "4i", 0.1045, 0, 0.6849], ["S", "4i", 0.0121, 0, 0.8088], ["S", "4i", 0.347, 0, 0.9646], ["S", "8j", 0.15, 0.2532, 0.6228]], "relaxed_in": "r²SCAN+rVV10", "starting_structure": "a calculated one from the Open Quantum Materials Database"}, "values": {"static_permittivity": 26.8, "electronic_permittivity": 6.04, "ionic_permittivity": 20.7, "refractive_index": 2.46, "principal_refractive_indices": [2.203, 2.35, 2.781], "birefringence": 0.578, "reflectance_below_the_gap": 0.178, "electronic_polarisability_Å3_per_formula_unit": 24.1, "static_permittivity_tensor": [[8.72, 0, -0.75], [0, 62.3, 0], [-0.75, 0, 9.29]], "electronic_permittivity_tensor": [[4.97, 0, -0.25], [0, 7.73, 0], [-0.25, 0, 5.41]], "born_charges_e": [{"site": "Ca", "mean": 2.46, "tensor": [[3.07, 0, 0.28], [0, 2.4, 0], [0.2, 0, 1.91]]}, {"site": "Bi", "mean": 3.76, "tensor": [[2.43, 0, -0.59], [0, 5.27, 0], [-0.45, 0, 3.58]]}, {"site": "B", "mean": 1.55, "tensor": [[0.89, 0, -0.53], [0, 3.26, 0], [-0.6, 0, 0.51]]}, {"site": "S1", "mean": -2.16, "tensor": [[-1.89, 0, 0.55], [0, -3.29, 0], [0.55, 0, -1.31]]}, {"site": "S2", "mean": -2.05, "tensor": [[-2.02, 0, 0.31], [0, -1.89, 0], [-0.21, 0, -2.24]]}, {"site": "S3", "mean": -1.78, "tensor": [[-1.24, -0.03, -0.01], [0.29, -2.88, -0.06], [0.25, 0.09, -1.23]]}], "infrared_active_frequencies_cm-1": [51, 67, 81, 129, 134, 146, 166, 171, 201, 211, 240, 259, 305, 330, 419, 479, 866, 888], "permittivity_that_each_adds": [1.72, 15.8, 0.6, 0.04, 0.01, 0.3, 0.03, 0.43, 0.3, 0.25, 0.63, 0.14, 0.21, 0.0, 0.02, 0.01, 0.04, 0.16], "other_optical_frequencies_cm-1": [26, 59, 63, 71, 86, 102, 121, 154, 160, 162, 184, 196, 212, 252, 261, 299, 333, 435, 484, 871, 886], "highest_polar_longitudinal_frequency_cm-1": 917}, "ground_state": {"method": "r²SCAN+rVV10", "program": "dft", "energy_above_hull_meV_per_atom": 57, "magnetic_order": "none"}, "notes_on_the_results": {"notes": ["Light that passes straight through the layers has indices of 2.227 and 2.781, which differ by 0.554.", "For a field straight across the layers the static permittivity is 9.30. Of the 20.7 that the ions add to the mean permittivity, 15.8 comes from the vibration at 67 cm⁻¹ (kinetic energy 55% S and 38% Ca) and 1.72 from that at 51 cm⁻¹ (48% Ca, 34% Bi and 17% S). The polar vibrations' mean frequency, weighted by what each adds and taken over inverse squares, is 69 cm⁻¹.", "The lowest optical vibration's kinetic energy is 81% Bi and 11% S, and the highest one's 86% B and 14% S.", "The structure's symmetry forbids piezoelectricity.", "The remaining notes are on the crystal's structure and ground state.", "Spin–orbit coupling narrows the gap in r²SCAN+rVV10 little, if at all. In our tests on such compounds of Pb, Bi or Po, that gap was typically 20 to 30% narrower than HSE06's, which may itself be too wide."]}, "run_times": {"this_property": ["r²SCAN+rVV10 finite-difference Γ-point phonons with their ground state (14 atoms, 50 k-points): 2.8 min on 16 vCPUs (Intel Xeon).", "r²SCAN DFPT permittivity and Born charges with their ground state (14 atoms, 50 k-points, further k-points of its own for the field's response): 25 s on 16 vCPUs (AMD EPYC).", "Together these used 51 vCPU-minutes."]}}